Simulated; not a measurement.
{"formula": "Cs3Sr2SnBr9", "space_group": "P-3m1", "property": "electric field gradients and quadrupole couplings", "method": {"name": "r²SCAN+rVV10", "program": "dft", "known_error": "In our tests on 74 crystals, 83 quadrupole couplings of various elements lay typically 10% from the measured ones, and within 25% four times in five, though small ones can be far off."}, "notes": ["The gradients are for atoms at rest. Vzz is the tensor's principal value of largest size. A coupling is the size of eQVzz/h, for the isotope's tabulated quadrupole moment Q (Stone, IAEA, INDC(NDS)-0833, 2021). A site's number counts its element's sites in the structure's order.", "Spin–orbit coupling is left out, which can move the gradients at and beside Sn. In our tests it moved some heavy elements' by next to nothing, and Bi's in Bi₂Se₃ by over half.", "The remaining notes are on the crystal's structure and ground state.", "The gap of a halide in r²SCAN+rVV10 is typically 25 to 35% too narrow, by our tests.", "With spin–orbit coupling a gap in r²SCAN+rVV10 is usually too narrow, so it needn't be nearer the real one than the gap without."], "values": {"sites": {"Cs1": {"Vzz_1e21_V_per_m2": -0.064, "asymmetry": 0.0, "isotope": "133Cs", "quadrupole_coupling_size_MHz": 0.0053, "highest_NQR_line_MHz": 0.0011}, "Cs2": {"Vzz_1e21_V_per_m2": 0.049, "asymmetry": 0.0, "isotope": "133Cs", "quadrupole_coupling_size_MHz": 0.0041, "highest_NQR_line_MHz": 0.0009}, "Sr": {"Vzz_1e21_V_per_m2": -0.08, "asymmetry": 0.0, "isotope": "87Sr", "quadrupole_coupling_size_MHz": 0.592, "highest_NQR_line_MHz": 0.099}, "Sn": {"Vzz_1e21_V_per_m2": 0.125, "asymmetry": 0.0}, "Br1": {"Vzz_1e21_V_per_m2": 3.67, "asymmetry": 0.07, "Vzz_axis": "towards a neighbouring Sr", "isotope": "79Br", "quadrupole_coupling_size_MHz": 27.4, "highest_NQR_line_MHz": 13.7}, "Br2": {"Vzz_1e21_V_per_m2": 11.9, "asymmetry": 0.01, "Vzz_axis": "along its bonds to Sn and Sr", "isotope": "79Br", "quadrupole_coupling_size_MHz": 88.9, "highest_NQR_line_MHz": 44.4}}}, "structure": {"cell": {"a": 8.314, "c": 10.189}, "sites": [["Cs", "1a", 0, 0, 0], ["Cs", "2d", "1/3", "2/3", 0.338], ["Sr", "2d", "1/3", "2/3", 0.832], ["Sn", "1b", 0, 0, 0.5], ["Br", "3e", 0.5, 0, 0], ["Br", "6i", 0.1654, 0.8346, 0.6641]], "relaxed_in": "r²SCAN+rVV10", "starting_structure": "a calculated one from the Alexandria database"}, "ground_state": {"method": "r²SCAN+rVV10", "program": "dft", "energy_above_hull_meV_per_atom": 45, "magnetic_order": "none"}, "notes_on_the_results": {"notes": ["By Löwdin's projections, Br1's p orbital along the axis of Vzz holds 1.79 electrons, and the two across it 1.84 each on average; Br2's p orbital along the axis of Vzz holds 1.72 electrons, and the two across it 1.86 each on average. These counts move charge from anions to cations, so they compare only between sites with like neighbours, and to about 0.03 electron. In our tests an imbalance of under 0.2 electron followed the gradient poorly."]}, "run_times": {"this_property": ["r²SCAN+rVV10 single point with electric field gradients (15 atoms, 100 k-points): 15 s on 16 vCPUs (Intel Xeon).", "r²SCAN+rVV10 single point (15 atoms, 100 k-points): 15 s on 16 vCPUs (Intel Xeon).", "Together these used 8.0 vCPU-minutes."]}}